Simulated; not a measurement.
{"formula": "C4H16In2N2Sb2Se7", "space_group": "C2/c", "property": "band gap", "method": {"name": "HSE06, without phonons or spin–orbit coupling, but for the values that name the coupling", "program": "dft", "known_error": "In our tests on 150 semiconductors to which it gave 1 to 4 eV, HSE06 missed the measured gap by 0.3 eV on average, and was up to about 1 eV too narrow in ionic ones."}, "notes": ["HSE06's band edges were sought on its k-mesh, at points where the ground state's bands lie at or near their edges, and where its own levels pointed to a narrower gap. So a place that symmetry doesn't fix is usually taken from those bands, and is only rough.", "The change that spin–orbit coupling makes to the gap is from HSE06 made self-consistent with it.", "Coordinates of k are in the reciprocal axes of the conventional cell."], "structure": {"cell": {"a": 19.93, "b": 7.222, "c": 17.127, "beta": 123.77}, "sites": [["N", "8f", 0.1959, 0.0755, 0.3527], ["H", "8f", 0.1386, 0.0699, 0.3396], ["H", "8f", 0.1553, 0.1392, 0.2134], ["H", "8f", 0.1706, 0.3345, 0.286], ["H", "8f", 0.1777, 0.1733, 0.7802], ["H", "8f", 0.2225, 0.1972, 0.9038], ["H", "8f", 0.2346, 0.1257, 0.4197], ["H", "8f", 0.2186, 0.3896, 0.1369], ["H", "8f", 0.2555, 0.2147, 0.3005], ["In", "8f", 0.0453, 0.2656, 0.8925], ["Sb", "8f", 0.0345, 0.2378, 0.452], ["C", "8f", 0.1942, 0.2007, 0.2829], ["C", "8f", 0.2212, 0.1157, 0.8495], ["Se", "4e", 0, 0.9471, 0.25], ["Se", "8f", 0.0824, 0.3775, 0.6145], ["Se", "8f", 0.1263, 0.4328, 0.4193], ["Se", "8f", 0.1362, 0.037, 0.0282]], "relaxed_in": "r²SCAN+rVV10", "starting_structure": "a measured one from the Crystallography Open Database"}, "values": {"band_gap_eV": 3.0, "gap_type": "indirect", "valence_top_at": "near k = (0.86, 0.2, 0.05)", "conduction_bottom_at": "near k = (0.81, 0.43, 0)", "least_direct_gap_eV": 3.07, "least_direct_gap_at": "near k = (0.75, 0.33, 0)", "band_gap_with_spin_orbit_eV": 2.95, "least_direct_gap_with_spin_orbit_eV": 3.03}, "ground_state": {"method": "r²SCAN+rVV10", "program": "dft", "energy_above_hull_meV_per_atom": 27, "band_gap_eV": 2.47, "band_gap_with_spin_orbit_eV": 2.43, "magnetic_order": "none"}, "notes_on_the_results": {"notes": ["At their nearest, the two edges' k-points lie 0.20 Å⁻¹ apart."]}, "run_times": {"this_property": ["HSE06 single point with band energies, 2 runs (66 atoms, 5 k-points): 56 s (bands at 4 k-points) and 64 s (bands at 9 k-points) on 32 vCPUs (AMD EPYC).", "HSE06+SOC single point with band energies (66 atoms, 5 k-points, bands at 4 k-points): 9.4 min on 32 vCPUs (AMD EPYC).", "Together these used 6.1 vCPU-hours."]}}